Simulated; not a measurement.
{"material": "amorphous SiO₂/largely crystalline HfO₂ with an oxide layer of 50% Al and 50% Mg, at 3.6×10¹⁴ cations/cm²", "family": "thinner and thicker dipole layers between amorphous silica and largely crystalline hafnia", "design": {"dopant": "Mg", "codopant": "Al", "share": 50, "cations": 4}, "added_cations_1e14_per_cm2": {"Al": 1.81, "Mg": 1.81}, "method": "Learned potentials made this structure. NEP89 quenched the two films, and PET-MAD relaxed them, and then, with every mass set to 25 u, melted the middle of the stack at 5000 K, held it at 3200 K for 4.5 ps, cooled it to 1400 K in 9 ps and then to 100 K, and relaxed it. r²SCAN at 500 eV (PAW, Γ point, dipole correction) then relaxed it for up to 12 steps, towards 0.12 eV/Å. Atoms tagged 0 stayed where the potentials put them, and those tagged 2 moved as one body. The undoped stacks' and crystalline oxides' values were calculated beforehand in the DFT code, with the same PAW files. A threshold shift is the vacuum step of a blank, which is the same stack with a layer of HfO₂, less this stack's. The blank's layer has as many cations as this one. What HSE06 adds to the blank is taken from a blank with eight. No cell was tested for whether bonds still join the silica to the hafnia.", "check_against_measurements": "At this dose the method failed its check. With La, Al and Y, mean shifts from the blank were 0.165 V off, where predicting no shift gives 0.166, though the three came out in the measured order. From the stack with no layer, which wasn't the check's zero, they were 0.05 V off. The measured values were interpolated or scaled from other doses, and the other elements and quantities are unchecked at this one. Measured with Al alone, in other stacks: +40 mV for each 10¹⁴/cm² (Suarez-Segovia et al., IEEE Electron Device Letters), and +0.12 V for 0.56 nm of its oxide (Zheng et al., IEEE Transactions on Electron Devices, 2022). Measured with Mg alone, in other stacks: −0.2 V (Ritzenthaler et al., ICICDT 2015) and −0.5 V (Sato et al., VLSI Symposium 2008), both at unknown doses.", "limits": "There is no silicon channel, gate metal or fixed charge, and the layer was put at the interface by hand. The potentials have no explicit long-range electrostatics. PET-MAD's energies favour large dipoles more than r²SCAN's do, so it probably exaggerates differences between layers. The slab's free faces can set its gap. The melt's height is fixed by an assumed volume for each oxide, which the added thickness mostly repeats.", "note": "This is one small glass. Its step scatters from glass to glass by 0.6 to 1.2 V, depending on the layer, so only the mean of many is a prediction. A state's shares are as the DFT code divides it among the atoms, and another division would give other shares.", "zero_of_the_shifts": "The blank only adds HfO₂ to HfO₂, which should shift nothing, yet its vacuum step lies 0.21 ± 0.05 V from that of the stack with no layer, for an unknown cause. So the zero of these shifts is unsure by about that much, and those from the blank were mostly more negative than the measured ones. This layer's mean shift is negative from the blank and positive from the stack with no layer, so the calculation doesn't show which way it moves a threshold.", "threshold_shift_of_all_cells_V": {"mean": -0.054, "standard_error": 0.075, "cells": 126, "mean_from_the_stack_with_no_layer": 0.156}, "r2SCAN": {"vacuum_step_hafnia_less_silica_eV": -1.496, "slab_gap_eV": 4.33, "highest_filled_state_shares": {"O": 0.95, "Si": 0.03, "Hf": 0.0, "Mg": 0.01, "Al": 0.0}, "lowest_empty_state_shares": {"O": 0.5, "Si": 0.0, "Hf": 0.49, "Mg": 0.01, "Al": 0.01}, "threshold_shift_V": 0.836, "largest_force_left_eV_per_angstrom": 0.107, "dopants": {"Al": {"effective_coordination_number": 4.07, "oxygen_bond_angstrom": 1.776, "share_of_its_oxygens_on_Si": 0.25, "share_of_its_oxygens_on_Hf": 0.75}, "Mg": {"effective_coordination_number": 4.01, "oxygen_bond_angstrom": 2.002, "share_of_its_oxygens_on_Si": 0.44, "share_of_its_oxygens_on_Hf": 0.56}}, "Si_O_Si_bridges": 42, "oxygens_on_one_Si": 12, "O_O_bonds": 0}, "structure_from_the_learned_potentials": {"cell_angstrom": [10.5, 10.5, 27.0], "elements": "O O Si O O Si O O O O Si Si O Si O O Si Si Si O Si O O O Si Si O O O O Si Si O O O O Si O O O O O Si O Si Si O Si O O O O Si O O O O O O O O Si O Si Si Si O O Si O O O O O Hf O O O O O O Hf Hf Hf Hf O Hf Hf O O O O O O O Hf O Hf O O O O O O Hf O Hf Hf O O Hf O Hf O O O O O Hf Hf Hf O O Hf O O O Hf O O O Hf Hf O O Hf O O O O Hf Hf O O Mg Al O Al Mg O O O O", "tags": "100111001101111001110010100101000110100000010100001100010110011111110101211221212111122111112222212112211222112221221111111122221112212212112222111111111", "positions_angstrom": [[8.626, 6.34, 10.995], [4.109, 6.675, 7.225], [1.584, 4.051, 7.748], [8.759, 9.18, 14.225], [4.368, 4.17, 10.21], [10.148, 6.854, 11.127], [2.352, 7.379, 5.472], [8.678, 5.124, 7.366], [1.337, 1.452, 14.419], [8.786, 3.526, 9.467], [1.629, 8.667, 6.193], [7.61, 5.628, 12.026], [10.357, 0.161, 12.535], [0.953, 8.636, 9.274], [6.18, 0.005, 12.009], [1.655, 8.47, 7.819], [7.398, 9.168, 8.282], [3.676, 8.285, 10.58], [6.786, 0.475, 10.605], [0.775, 3.858, 13.676], [3.836, 0.393, 6.05], [2.869, 3.189, 7.28], [2.578, 5.856, 13.419], [0.127, 3.354, 7.584], [1.605, 4.81, 12.632], [7.943, 5.652, 6.002], [7.91, 9.407, 5.182], [10.474, 7.367, 9.635], [6.96, 10.434, 7.361], [4.161, 9.692, 9.884], [5.672, 6.67, 7.645], [6.789, 10.482, 5.74], [5.194, 10.15, 5.5], [0.255, 10.044, 9.395], [4.055, 8.112, 12.127], [5.534, 3.272, 6.407], [10.093, 9.254, 13.293], [0.074, 8.82, 5.705], [6.182, 8.06, 8.341], [6.534, 6.389, 6.314], [7.602, 4.289, 5.129], [2.514, 9.981, 5.798], [3.943, 3.288, 6.051], [5.702, 1.2, 9.662], [9.007, 8.393, 5.907], [5.465, 10.416, 13.486], [3.984, 0.674, 7.656], [2.973, 6.073, 6.219], [8.116, 2.613, 7.032], [3.692, 1.853, 5.296], [10.225, 2.479, 11.44], [1.848, 4.117, 9.35], [9.042, 3.619, 7.88], [3.614, 4.779, 5.397], [7.008, 1.477, 5.096], [4.255, 6.893, 9.929], [8.846, 6.849, 5.354], [2.086, 8.359, 10.423], [2.432, 3.672, 11.803], [8.65, 8.45, 7.506], [5.913, 5.393, 8.613], [4.191, 0.707, 9.267], [8.041, 1.497, 10.876], [8.751, 3.002, 10.991], [2.954, 3.4, 10.298], [5.174, 5.552, 10.076], [10.187, 8.069, 12.216], [3.183, 1.809, 9.958], [7.038, 2.917, 5.866], [7.576, 9.76, 9.798], [1.665, 5.462, 6.97], [5.81, 8.905, 14.07], [0.41, 5.933, 21.898], [7.746, 6.374, 13.452], [10.413, 5.903, 16.69], [8.05, 7.674, 19.889], [5.33, 0.679, 20.084], [1.742, 5.065, 16.594], [8.095, 2.422, 21.843], [1.605, 2.456, 17.47], [0.405, 2.433, 21.903], [2.753, 0.827, 17.843], [2.898, 7.816, 17.569], [2.512, 10.303, 14.84], [3.913, 7.264, 13.883], [0.403, 9.435, 21.904], [6.803, 4.173, 21.47], [7.989, 7.563, 17.818], [1.492, 10.14, 16.777], [3.798, 0.724, 16.107], [9.348, 6.008, 18.283], [7.137, 8.973, 16.712], [8.05, 4.171, 19.885], [8.095, 9.419, 21.849], [5.33, 4.178, 20.08], [1.552, 7.684, 21.475], [0.08, 0.681, 20.087], [1.381, 3.185, 15.576], [2.8, 7.69, 19.888], [4.145, 2.327, 18.219], [9.074, 2.11, 13.984], [8.05, 0.67, 19.891], [5.33, 7.682, 20.082], [9.284, 0.722, 16.452], [3.322, 4.179, 17.636], [0.078, 7.683, 20.088], [4.214, 2.429, 20.37], [6.801, 7.674, 21.473], [5.898, 1.151, 14.42], [6.902, 1.753, 17.017], [1.55, 0.683, 21.478], [8.1, 5.918, 21.844], [9.466, 2.428, 20.372], [3.774, 9.465, 18.271], [5.654, 2.427, 21.898], [2.846, 9.435, 21.848], [5.19, 4.262, 16.958], [3.355, 3.309, 15.637], [7.296, 7.798, 14.842], [10.157, 9.428, 16.331], [5.28, 2.269, 16.015], [0.591, 5.652, 11.679], [0.983, 7.592, 17.248], [8.442, 2.518, 15.708], [2.801, 4.181, 19.884], [2.851, 5.934, 21.839], [2.848, 2.436, 21.846], [9.468, 5.927, 20.371], [3.219, 8.271, 15.504], [5.393, 6.298, 14.676], [3.794, 6.117, 18.17], [9.464, 9.43, 20.375], [6.799, 0.674, 21.475], [3.827, 10.429, 13.408], [5.657, 5.927, 21.894], [4.218, 5.93, 20.366], [8.015, 4.03, 11.978], [0.08, 4.178, 20.086], [9.861, 3.933, 16.158], [6.791, 3.624, 15.148], [1.555, 4.181, 21.473], [4.213, 9.431, 20.373], [5.653, 9.426, 21.901], [2.801, 0.688, 19.891], [9.929, 0.546, 10.686], [0.072, 1.938, 13.149], [7.128, 6.332, 16.492], [6.111, 5.12, 15.772], [7.766, 0.196, 17.737], [6.119, 5.739, 11.379], [9.261, 9.224, 18.217], [0.76, 9.156, 14.459], [9.27, 7.482, 16.028]]}, "structure_after_r2SCAN": {"cell_angstrom": [10.5, 10.5, 27.0], "elements": "O O Si O O Si O O O O Si Si O Si O O Si Si Si O Si O O O Si Si O O O O Si Si O O O O Si O O O O O Si O Si Si O Si O O O O Si O O O O O O O O Si O Si Si Si O O Si O O O O O Hf O O O O O O Hf Hf Hf Hf O Hf Hf O O O O O O O Hf O Hf O O O O O O Hf O Hf Hf O O Hf O Hf O O O O O Hf Hf Hf O O Hf O O O Hf O O O Hf Hf O O Hf O O O O Hf Hf O O Mg Al O Al Mg O O O O", "tags": "100111001101111001110010100101000110100000010100001100010110011111110101211221212111122111112222212112211222112221221111111122221112212212112222111111111", "positions_angstrom": [[8.566, 6.234, 10.902], [4.109, 6.675, 7.225], [1.584, 4.051, 7.748], [8.624, 9.022, 14.118], [4.344, 4.108, 10.176], [10.095, 6.724, 11.043], [2.352, 7.379, 5.472], [8.678, 5.124, 7.366], [1.231, 1.288, 14.313], [8.76, 3.492, 9.456], [1.629, 8.667, 6.193], [7.562, 5.541, 11.959], [10.209, 0.025, 12.449], [0.887, 8.553, 9.244], [6.117, -0.114, 11.989], [1.655, 8.47, 7.819], [7.398, 9.168, 8.282], [3.597, 8.221, 10.543], [6.724, 0.423, 10.613], [0.681, 3.751, 13.634], [3.836, 0.393, 6.05], [2.869, 3.189, 7.28], [2.482, 5.752, 13.388], [0.127, 3.354, 7.584], [1.526, 4.695, 12.6], [7.943, 5.652, 6.002], [7.91, 9.407, 5.182], [10.473, 7.226, 9.559], [6.96, 10.434, 7.361], [4.099, 9.63, 9.858], [5.672, 6.67, 7.645], [6.789, 10.482, 5.74], [5.194, 10.15, 5.5], [0.121, 9.923, 9.348], [3.956, 8.01, 12.087], [5.534, 3.272, 6.407], [9.966, 9.112, 13.203], [0.074, 8.82, 5.705], [6.182, 8.06, 8.341], [6.534, 6.389, 6.314], [7.602, 4.289, 5.129], [2.514, 9.981, 5.798], [3.943, 3.288, 6.051], [5.643, 1.145, 9.674], [9.007, 8.393, 5.907], [5.371, 10.267, 13.447], [3.984, 0.674, 7.656], [2.973, 6.073, 6.219], [8.116, 2.613, 7.032], [3.692, 1.853, 5.296], [10.181, 2.367, 11.379], [1.837, 4.103, 9.349], [9.042, 3.619, 7.88], [3.614, 4.779, 5.397], [7.008, 1.477, 5.096], [4.183, 6.833, 9.889], [8.846, 6.849, 5.354], [2.01, 8.328, 10.408], [2.397, 3.582, 11.789], [8.65, 8.45, 7.506], [5.913, 5.393, 8.613], [4.141, 0.651, 9.265], [7.951, 1.466, 10.876], [8.713, 2.938, 10.965], [2.926, 3.345, 10.282], [5.123, 5.507, 10.046], [10.108, 7.942, 12.122], [3.126, 1.753, 9.942], [7.038, 2.917, 5.866], [7.572, 9.747, 9.804], [1.665, 5.462, 6.97], [5.686, 8.742, 14.002], [0.224, 5.732, 21.81], [7.712, 6.248, 13.396], [10.227, 5.716, 16.574], [7.865, 7.473, 19.801], [5.144, 0.478, 19.996], [1.546, 4.868, 16.53], [7.909, 2.221, 21.755], [1.445, 2.259, 17.406], [0.219, 2.232, 21.815], [2.604, 0.632, 17.755], [2.735, 7.626, 17.47], [2.397, 10.139, 14.753], [3.839, 7.136, 13.825], [0.217, 9.234, 21.816], [6.617, 3.972, 21.383], [7.833, 7.382, 17.739], [1.34, 9.967, 16.685], [3.664, 0.535, 16.035], [9.208, 5.828, 18.19], [6.972, 8.785, 16.637], [7.865, 3.97, 19.797], [7.909, 9.218, 21.761], [5.144, 3.977, 19.993], [1.367, 7.483, 21.387], [-0.106, 0.48, 19.999], [1.19, 2.986, 15.518], [2.614, 7.489, 19.8], [3.985, 2.142, 18.131], [8.996, 1.994, 13.902], [7.864, 0.469, 19.803], [5.144, 7.48, 19.995], [9.119, 0.527, 16.339], [3.148, 3.998, 17.545], [-0.108, 7.482, 20.0], [4.029, 2.228, 20.282], [6.615, 7.473, 21.386], [5.833, 0.965, 14.41], [6.744, 1.593, 16.975], [1.365, 0.482, 21.39], [7.914, 5.717, 21.756], [9.28, 2.227, 20.284], [3.606, 9.262, 18.185], [5.468, 2.226, 21.81], [2.66, 9.234, 21.76], [5.02, 4.104, 16.859], [3.169, 3.116, 15.586], [7.179, 7.632, 14.767], [10.021, 9.243, 16.241], [5.121, 2.1, 15.976], [0.517, 5.523, 11.629], [0.82, 7.414, 17.114], [8.26, 2.322, 15.598], [2.615, 3.98, 19.797], [2.665, 5.732, 21.751], [2.662, 2.235, 21.758], [9.282, 5.726, 20.284], [3.094, 8.116, 15.425], [5.307, 6.13, 14.579], [3.616, 5.934, 18.081], [9.278, 9.229, 20.287], [6.614, 0.472, 21.387], [3.734, 10.312, 13.345], [5.471, 5.726, 21.807], [4.032, 5.729, 20.278], [7.969, 3.952, 11.953], [-0.106, 3.977, 19.999], [9.67, 3.735, 16.087], [6.627, 3.44, 15.06], [1.37, 3.98, 21.385], [4.028, 9.23, 20.285], [5.467, 9.225, 21.813], [2.615, 0.486, 19.803], [9.78, 0.44, 10.606], [-0.024, 1.772, 13.064], [7.008, 6.131, 16.413], [5.978, 4.939, 15.686], [7.605, 0.005, 17.628], [6.06, 5.679, 11.353], [9.102, 9.036, 18.128], [0.63, 9.01, 14.366], [9.106, 7.323, 15.933]]}, "run_times": ["melt and quench of 2 cells with the learned potential PET-MAD, 64 runs (153 atoms): 1,910 to 5,342 s each on 4 vCPUs (AMD EPYC, Intel Xeon).", "r²SCAN relaxation, 128 runs (153 atoms): 105 to 599 s each on 16 vCPUs (AMD EPYC, Intel Xeon).", "HSE06 single point, 3 runs (153 atoms): 315 to 392 s each on 16 vCPUs (AMD EPYC)."]}